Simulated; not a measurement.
{"formula": "CrAsO4", "space_group": "I4_1md", "property": "magnetic ground state among collinear orders", "method": {"name": "r²SCAN+U (U = 1 eV on Cr)", "program": "dft", "known_error": "On oxides and halides with a U in our tests, it told rightly whether a magnet has a net moment or is an antiferromagnet in 158 of 184, missed measured ordered moments by 0.3 μB on average, and gave an order to 10 of 11 that really have none. Its competing phases and elements may have used any of our builds. Put on one zero, their energies agreed within 0.13 meV per atom in nine of ten, but about one magnetic run in fifty ended in another state."}, "notes": ["The moments are spins alone, and a site's is that within a sphere whose radius is about 0.4 of its atom's shortest bond.", "In our tests on oxides, the gap in r²SCAN with a U missed measured ones by 0.5 eV on average, and was about as often too wide as too narrow."], "caution": "Some of these results are doubtful; see the notes after them.", "values": {"magnetic_order": "antiferromagnetic", "kind_of_order_is_decided_in_this_method": true, "net_moment_μB_per_formula_unit": 0.0, "site_moments_μB": {"Cr": [2.35, -2.35]}, "list_of_orders": [{"order": "the ground state's order (spins opposed in 3/4 of the Cr–Cr pairs at 3.46 Å and half at 5.32 Å)", "energy_meV_per_magnetic_atom": -13.2}, {"order": "spins opposed in all of the Cr–Cr pairs at 3.46 Å and none at 5.32 Å", "energy_meV_per_magnetic_atom": -12.2}, {"order": "spins opposed in half of the Cr–Cr pairs at 3.46 Å and half at 5.32 Å", "energy_meV_per_magnetic_atom": -8.2}, {"order": "spins opposed in half of the Cr–Cr pairs at 3.46 Å and all at 5.32 Å", "energy_meV_per_magnetic_atom": -6.7}, {"order": "parallel spins", "energy_meV_per_magnetic_atom": 0}]}, "structure": {"cell": {"a": 6.278, "c": 5.844}, "sites": [["Cr", "4a", 0, 0, 0], ["As", "4a", 0, 0, 0.4829], ["O", "8b", 0, 0.1903, 0.7266], ["O", "8b", 0, 0.1907, 0.2587]], "relaxed_in": "r²SCAN+U (U = 1 eV on Cr)", "starting_structure": "a calculated one from the Open Quantum Materials Database"}, "ground_state": {"method": "r²SCAN+U", "program": "dft", "energy_above_hull_meV_per_atom": 26}, "notes_on_the_results": {"notes": ["By their coarse meshes of k-points, the list's energies can be several meV off.", "The crystal lies 26 meV per atom above another structure of this formula, one from our own calculations in space group Pbcn.", "Another structure of this formula, one from the Materials Project in space group Imma, lies 9 meV per atom below the crystal.", "Spins are opposed in 3/4 of the Cr–Cr pairs at 3.46 Å. The spins form (101) layers 1.1 to 3.2 Å apart, two up and two down.", "This is the lowest state found from seven collinear starts. The list's distances and energies, per Cr, are from rougher runs with fewer k-points, on the structure relaxed from parallel spins. With the two compared states relaxed and with the full k-points, this state lies 13.4 meV per Cr below parallel spins. The list leaves out further states, from −6.3 up."]}}